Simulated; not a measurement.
{"formula": "C16H20FeLiN", "space_group": "P-1", "property": "band gap", "method": {"name": "HSE06, without phonons or spin–orbit coupling, but for the values that name the coupling", "program": "dft", "known_error": "In our tests on crystals of molecules or rare-gas atoms, HSE06's gap was 2 to 4.6 eV narrower than our G₀W₀'s and 3.8 narrower than one measured band gap, though 0.3 above one edge of absorption."}, "notes": ["If this gap lies between the filled and the empty d levels of Fe, HSE06 may overstate it, since in pyrite it sets such levels over 1 eV farther apart than GW does (Zhang and Jiang, 2021, Front. Chem. 9, 747972).", "Coordinates of k are in the reciprocal axes of the conventional cell."], "values": {"band_gap_eV": 4.72, "gap_type": "direct", "valence_top_at": "zone-boundary point k = (0.5, −0.5, 0.5)", "conduction_bottom_at": "zone-boundary point k = (0.5, −0.5, 0.5)", "least_direct_gap_eV": 4.72, "band_gap_with_spin_orbit_eV": 4.71}, "structure": {"cell": {"a": 7.375, "b": 9.183, "c": 10.287, "alpha": 107.33, "beta": 98.28, "gamma": 101.74}, "sites": [["Li", "2i", 0.0702, 0.1074, 0.4654], ["Fe", "2i", 0.2583, 0.3096, 0.7309], ["C", "2i", 0.0001, 0.1361, 0.6598], ["C", "2i", 0.0266, 0.7075, 0.2903], ["C", "2i", 0.0742, 0.3751, 0.8513], ["C", "2i", 0.0867, 0.6909, 0.6873], ["C", "2i", 0.1055, 0.1537, 0.2041], ["C", "2i", 0.1241, 0.1259, 0.778], ["C", "2i", 0.1662, 0.2694, 0.895], ["C", "2i", 0.1977, 0.9824, 0.7729], ["C", "2i", 0.3574, 0.966, 0.6922], ["C", "2i", 0.3789, 0.8564, 0.1008], ["C", "2i", 0.385, 0.4081, 0.6014], ["C", "2i", 0.41, 0.253, 0.5824], ["C", "2i", 0.4613, 0.5942, 0.1872], ["C", "2i", 0.4647, 0.8938, 0.255], ["C", "2i", 0.465, 0.5023, 0.7441], ["C", "2i", 0.4988, 0.7503, 0.2856], ["N", "2i", 0.033, 0.8396, 0.7068], ["H", "2i", 0.0422, 0.4057, 0.3471], ["H", "2i", 0.0448, 0.1567, 0.1009], ["H", "2i", 0.0818, 0.495, 0.9135], ["H", "2i", 0.1111, 0.6572, 0.3513], ["H", "2i", 0.1502, 0.0451, 0.1894], ["H", "2i", 0.1674, 0.6877, 0.7847], ["H", "2i", 0.1698, 0.6695, 0.6075], ["H", "2i", 0.2288, 0.2552, 0.2533], ["H", "2i", 0.2574, 0.2961, 0.9959], ["H", "2i", 0.2518, 0.9878, 0.8804], ["H", "2i", 0.2356, 0.7783, 0.0711], ["H", "2i", 0.298, 0.9422, 0.5814], ["H", "2i", 0.3208, 0.4475, 0.5214], ["H", "2i", 0.3709, 0.9652, 0.08], ["H", "2i", 0.3592, 0.9318, 0.3133], ["H", "2i", 0.3723, 0.1547, 0.4847], ["H", "2i", 0.405, 0.8624, 0.6985], ["H", "2i", 0.3976, 0.5581, 0.0775], ["H", "2i", 0.4646, 0.7997, 0.0335], ["H", "2i", 0.4659, 0.6244, 0.7923]], "relaxed_in": "r²SCAN+rVV10", "starting_structure": "a measured one from the Crystallography Open Database"}, "ground_state": {"method": "r²SCAN+rVV10", "program": "dft", "energy_above_hull_meV_per_atom": 172, "band_gap_eV": 3.04, "magnetic_order": "none"}, "notes_on_the_results": {"notes": ["The conduction bands are as low at the zone-boundary point k = (0.5, −0.5, 0), to within 0.01 eV.", "The gap with spin–orbit coupling is HSE06's, less the 0.01 eV that the coupling takes from the gap in r²SCAN on this structure.", "The remaining notes are on the crystal's structure and ground state.", "Its volume ends 5% smaller than in the measured structure from which it began. The calculation leaves out thermal and zero-point expansion."]}, "run_times": {"this_property": ["HSE06 single point with band energies (78 atoms, 12 k-points, bands at 7 k-points): 50 s on 32 vCPUs (Intel Xeon).", "r²SCAN single point, 2 runs (78 atoms): 10 s (18 k-points) and 30 s (80 k-points) on 16 vCPUs (Intel Xeon).", "r²SCAN single point with band energies, 3 runs (78 atoms, 18 k-points): from 9 s (bands at 15 k-points) to 22 s (bands at 46 k-points) on 16 vCPUs, summing to 48 s.", "r²SCAN+SOC single point with band energies (78 atoms, 18 k-points, with a search for the band edges over many further k-points): 45 s on 16 vCPUs (Intel Xeon).", "Together these used 62 vCPU-minutes.", "Of these, the runs added for a study of the band edges with spin–orbit coupling (methods run: r²SCAN, r²SCAN+SOC) used 35 vCPU-minutes.", "A calculation may also rest on runs that weren't added for it."]}}